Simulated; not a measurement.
{"formula": "Sr3(PO4)2", "space_group": "R-3m", "property": "the elastic constants, and the bulk, shear and Young's moduli", "method": {"name": "small strains, starting from the crystal as relaxed in AM05", "program": "VASP 6.6.1", "run_in": "AM05", "as_run": ["VASP strained the relaxed crystal, in AM05."], "in_general": "The cell is strained slightly along each independent direction, its atoms are relaxed, and the elastic constants are read from the stresses, in the ground state's own method and magnetic order. The moduli are Hill's means for a dense polycrystal at 0 K. They say how a perfect crystal gives at first, and nothing of when it yields or breaks. Our DFT code, VASP or ABINIT gives the forces and stresses, and our own scripts fit the constants to them. Outside our DFT code they also relax the atoms, and they correct VASP's stress for its cutoff."}, "notes": ["VASP strained the relaxed crystal, in AM05."], "values": {"bulk_modulus_in_GPa": 87, "shear_modulus_in_GPa": 42, "Young's_modulus_in_GPa": 109}, "structure": {"cell": {"a": 5.395, "c": 19.805}, "sites": [["Sr", "3a", 0, 0, 0], ["Sr", "6c", 0, 0, 0.207], ["P", "6c", 0, 0, 0.4066], ["O", "6c", 0, 0, 0.329], ["O", "18h", 0.1566, 0.8434, 0.5668]], "relaxed_in": "AM05", "starting_structure": "a measured one from the Crystallography Open Database"}, "notes_on_the_results": {"notes": ["Elastic constants in GPa (atoms relaxed under strains of about 1%, x along a and y in the plane of a and b): C₁₁ = 142, C₁₂ = 61.1, C₁₃ = 48.8, C₃₃ = 180, C₄₄ = 39.9, C₁₄ = −10.3.", "A polycrystal, by Hill's mean: bulk modulus 86.6 GPa, shear modulus 42.4 GPa, Young's modulus 109 GPa, Poisson's ratio 0.29."]}, "run_times": {"this_calculation": ["The learned potential PET-OMat, finite-difference Hessian to precondition DFT's relaxation, 5 runs (13 atoms): 8 to 12 s each on 4 vCPUs (AMD EPYC), summing to 55 s.", "VASP, AM05 relaxation in a fixed cell for the elastic constants, 5 runs (13 atoms, 128 k-points): from 73 s (2 steps) to 5.3 min (5 steps) on 16 vCPUs, summing to 18 min.", "Together these used 4.8 vCPU-hours."]}}